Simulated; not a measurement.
{"formula": "CuSe", "space_group": "P6_3/mmc", "property": "shifts of the vibrations at Γ with pressure", "method": {"name": "harmonic modes at Γ, from force constants by perturbation theory in r²SCAN, in cells with 2% less and more volume, with the shape and atoms relaxed", "program": "The DFT code, with our own scripts for the modes and their slopes", "known_error": "In our only test on a metal, Sb, the slope was nearly twice the measured one, while in 14 insulators without moments, half of 62 measured slopes, all under 10 cm⁻¹ per GPa, were met within 0.4."}, "notes": ["A Grüneisen parameter is −d ln ν/d ln V, and a slope is that times the frequency over the bulk modulus, both at zero pressure and 0 K.", "A line whose frequency is imaginary or zero is given no shift.", "Under 50 cm⁻¹ neither a Grüneisen parameter nor a slope counts as a value, since a small error in the forces can change them much.", "In our tests, two codes' Grüneisen parameters differed by up to 0.15 for lines above 170 cm⁻¹, and mostly by up to 0.4 for those from 90 to 150, and none under 90 was compared. For a line near 90 cm⁻¹ that pressure softens fast, they were −5.9 and −4.4.", "A negative frequency is an imaginary one.", "The k-points can move a metal's low modes far: in our tests a denser mesh raised one by half in one metal, and made a large imaginary one real in another."], "caution": "Some of these results are doubtful; see the notes after them.", "structure": {"cell": {"a": 3.985, "c": 17.351}, "sites": [["Cu", "2c", "1/3", "2/3", 0.25], ["Cu", "4f", "1/3", "2/3", 0.6077], ["Se", "2d", "1/3", "2/3", 0.75], ["Se", "4e", 0, 0, 0.0693]], "relaxed_in": "r²SCAN", "starting_structure": "a calculated one from the Materials Project"}, "values": {"highest_mode_slope_cm-1_per_GPa": null, "highest_mode_gruneisen_parameter": null, "least_gruneisen_parameter_of_modes_from_50_cm-1": null, "modes": [{"frequency_cm-1": -41, "symmetry": "A2u", "allowed_in": "infrared", "gruneisen_parameter": null, "slope_cm-1_per_GPa": null, "kinetic_energy_and_motion": "Cu 91%"}, {"frequency_cm-1": -38, "symmetry": "B1g", "allowed_in": "neither Raman nor infrared", "gruneisen_parameter": null, "slope_cm-1_per_GPa": null, "kinetic_energy_and_motion": "Cu 96%"}, {"frequency_cm-1": -19, "symmetry": "E2g", "allowed_in": "Raman", "gruneisen_parameter": null, "slope_cm-1_per_GPa": null, "kinetic_energy_and_motion": "Se 53%, Cu 47%"}, {"frequency_cm-1": -15, "symmetry": "E1u", "allowed_in": "infrared", "gruneisen_parameter": null, "slope_cm-1_per_GPa": null, "kinetic_energy_and_motion": "Se 53%, Cu 47%"}, {"frequency_cm-1": 18, "symmetry": "E2u", "allowed_in": "neither Raman nor infrared", "gruneisen_parameter": null, "slope_cm-1_per_GPa": null, "kinetic_energy_and_motion": "Se 54%, Cu 46%"}, {"frequency_cm-1": 43, "symmetry": "E1g", "allowed_in": "Raman", "gruneisen_parameter": null, "slope_cm-1_per_GPa": null, "kinetic_energy_and_motion": "Cu 52%, Se 48%"}, {"frequency_cm-1": 43, "symmetry": "E2g", "allowed_in": "Raman", "gruneisen_parameter": null, "slope_cm-1_per_GPa": null, "kinetic_energy_and_motion": "Cu 51%, Se 49%"}, {"frequency_cm-1": 84, "symmetry": "B1g", "allowed_in": "neither Raman nor infrared", "gruneisen_parameter": null, "slope_cm-1_per_GPa": null, "kinetic_energy_and_motion": "Cu 67%, Se 33%"}, {"frequency_cm-1": 87, "symmetry": "B2u", "allowed_in": "neither Raman nor infrared", "gruneisen_parameter": null, "slope_cm-1_per_GPa": null, "kinetic_energy_and_motion": "Se 66%, Cu 34%"}, {"frequency_cm-1": 133, "symmetry": "A1g", "allowed_in": "Raman", "gruneisen_parameter": null, "slope_cm-1_per_GPa": null, "kinetic_energy_and_motion": "Cu 100%"}, {"frequency_cm-1": 134, "symmetry": "A2u", "allowed_in": "infrared", "gruneisen_parameter": null, "slope_cm-1_per_GPa": null, "kinetic_energy_and_motion": "Se 56%, Cu 44%"}, {"frequency_cm-1": 148, "symmetry": "B2u", "allowed_in": "neither Raman nor infrared", "gruneisen_parameter": null, "slope_cm-1_per_GPa": null, "kinetic_energy_and_motion": "Cu 66%, Se 34%"}, {"frequency_cm-1": 172, "symmetry": "A2u", "allowed_in": "infrared", "gruneisen_parameter": null, "slope_cm-1_per_GPa": null, "kinetic_energy_and_motion": "Se 80%, Cu 20%; stretches Cu–Se"}, {"frequency_cm-1": 174, "symmetry": "B1g", "allowed_in": "neither Raman nor infrared", "gruneisen_parameter": null, "slope_cm-1_per_GPa": null, "kinetic_energy_and_motion": "Se 63%, Cu 37%; stretches Cu–Se"}, {"frequency_cm-1": 188, "symmetry": "E2u", "allowed_in": "neither Raman nor infrared", "gruneisen_parameter": null, "slope_cm-1_per_GPa": null, "kinetic_energy_and_motion": "Cu 54%, Se 46%; stretches Cu–Se"}, {"frequency_cm-1": 188, "symmetry": "E1u", "allowed_in": "infrared", "gruneisen_parameter": null, "slope_cm-1_per_GPa": null, "kinetic_energy_and_motion": "Cu 54%, Se 46%; stretches Cu–Se"}, {"frequency_cm-1": 194, "symmetry": "E2g", "allowed_in": "Raman", "gruneisen_parameter": null, "slope_cm-1_per_GPa": null, "kinetic_energy_and_motion": "Se 52%, Cu 48%; stretches Cu–Se"}, {"frequency_cm-1": 195, "symmetry": "E1g", "allowed_in": "Raman", "gruneisen_parameter": null, "slope_cm-1_per_GPa": null, "kinetic_energy_and_motion": "Se 52%, Cu 48%; stretches Cu–Se"}, {"frequency_cm-1": 245, "symmetry": "A1g", "allowed_in": "Raman", "gruneisen_parameter": null, "slope_cm-1_per_GPa": null, "kinetic_energy_and_motion": "Se 100%; stretches Se–Se"}, {"frequency_cm-1": 249, "symmetry": "B1g", "allowed_in": "neither Raman nor infrared", "gruneisen_parameter": null, "slope_cm-1_per_GPa": null, "kinetic_energy_and_motion": "Se 100%; stretches Se–Se"}, {"frequency_cm-1": 263, "symmetry": "E2g", "allowed_in": "Raman", "gruneisen_parameter": null, "slope_cm-1_per_GPa": null, "kinetic_energy_and_motion": "Cu 54%, Se 46%; stretches Cu–Se"}, {"frequency_cm-1": 263, "symmetry": "E1u", "allowed_in": "infrared", "gruneisen_parameter": null, "slope_cm-1_per_GPa": null, "kinetic_energy_and_motion": "Cu 54%, Se 46%; stretches Cu–Se"}], "bulk_modulus_GPa": 73, "percent_change_of_axes_for_1_percent_of_volume": {"a": 0.29, "c": 0.41}}, "ground_state": {"method": "r²SCAN", "program": "dft", "energy_above_hull_meV_per_atom": 22, "magnetic_order": "none"}, "notes_on_the_results": {"notes": ["If it's really a metal, free electrons largely hide the infrared lines.", "An imaginary frequency means that in r²SCAN the crystal would distort along that vibration. Moving the atoms along the vibration at 41i cm⁻¹ would lower the space group to P6_3mc.", "No shift counts as a value, since the structure is unstable as calculated.", "Its harmonic spectrum, by frozen waves, has a mode of 42i cm⁻¹ at Γ, so the crystal may distort at 0 K, and all of this is for the undistorted structure.", "The remaining notes are on the crystal's structure and ground state.", "The crystal lies 22 meV per atom above another structure of this formula, one from our own calculations in space group P-3m1."]}, "run_times": {"this_property": ["r²SCAN relaxation in a fixed cell, 5 runs (12 atoms, 441 k-points): from 10 s (1 step) to 26 s (4 steps) on 16 vCPUs (Intel Xeon), summing to 90 s.", "r²SCAN DFPT Γ-point phonons with their ground state, 3 runs (12 atoms, 441 k-points): 19 to 31 min each on 16 vCPUs (Intel Xeon), summing to 75 min.", "Together these used 20 vCPU-hours."]}}